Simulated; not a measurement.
{"formula": "Cs2PbBr3Cl", "space_group": "Immm", "property": "Bader charges", "method": {"name": "r²SCAN+rVV10, with Bader's analysis of the density", "program": "our DFT code", "known_error": "In our tests on over 100 crystals, our DFT code's and VASP's mean charges of an element differed by 0.01 e in the median, and by about 0.3 e at most, in perchlorates, where our DFT code's match a calculation with all the electrons."}, "notes": ["Sites are numbered by element in the order of the structure's list, and are given only where an element's atoms differ by 0.05 e or more.", "A Bader charge is not an oxidation state: in a salt it's usually smaller, and in an alloy it also counts how the atoms share the space.", "Our own script averages the atoms' charges, and gives any maximum of the density on a bond between two like atoms of a non-metal or metalloid to those atoms.", "The values leave out spin–orbit coupling.", "The remaining notes are on the crystal's structure and ground state.", "Without spin–orbit coupling, the gap in r²SCAN+rVV10 of a halide of Tl or Pb is typically about 10% too narrow.", "With spin–orbit coupling a gap in r²SCAN+rVV10 is usually too narrow, so it needn't be nearer the real one than the gap without."], "values": {"mean_charges_e": {"Cs": 0.87, "Pb": 1.22, "Br": -0.74, "Cl": -0.74}, "charges_of_unlike_sites_e": {"Br1": -0.69, "Br2": -0.76}, "mean_basin_volumes_Å3": {"Cs": 41.9, "Pb": 23.2, "Br": 45.2, "Cl": 34.2}}, "structure": {"cell": {"a": 5.609, "b": 5.822, "c": 18.017}, "sites": [["Cs", "4i", 0, 0, 0.362], ["Pb", "2a", 0, 0, 0], ["Br", "2d", 0.5, 0, 0.5], ["Br", "4i", 0, 0, 0.1663], ["Cl", "2b", 0, 0.5, 0.5]], "relaxed_in": "r²SCAN+rVV10", "starting_structure": "a calculated one from the Alexandria database"}, "ground_state": {"method": "r²SCAN+rVV10", "program": "our DFT code", "energy_above_hull_meV_per_atom": 27, "magnetic_order": "none"}, "notes_on_the_results": {"notes": ["The basins leave out 6% of the cell, where the density is under 0.001 electrons per bohr³."]}, "run_times": {"this_property": ["Our DFT code, r²SCAN+rVV10 single point with Bader charges (7 atoms, 147 k-points): 20 s on 4 vCPUs (Intel Xeon)."]}}